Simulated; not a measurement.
{"formula": "Sc6SiTe3Se2", "space_group": "C2/m", "property": "orbital make-up of the electronic states", "method": {"name": "r²SCAN, with Löwdin's projections of the states", "program": "our DFT code", "known_error": "In our tests on 61 crystals, our DFT code and VASP agreed within 0.05 eV on a centre and 1 point on a share nine times in ten, but another choice of orbitals often changes a share by 10 to 60% of itself, and typically moves a centre by 0.1 eV, or by 0.3 for an early metal's d and 0.7 for a metal's p."}, "notes": ["Our DFT code projects the states on free atoms' orbitals, made orthogonal by Löwdin's method, and our own script averages over energy, so counts and shares are approximate.", "A shell's centre is the mean energy of the middle 80% of its filled states, over all its element's atoms, and its marks are the means around their 10% and 90% points. Its count includes its share of the bonds, so a formally empty shell has one too.", "Energies are from the Fermi level, and states are counted down to −17 eV. A shell may have gaps between its marks, so its centre is a mean and needn't be a level. Weight in a distant band can pull a mark far out, and the centre too.", "Densities of states are of both spins, and are converged to about 5%, except beside narrow peaks and in dips. Those at the Fermi level are averaged over about 0.1 eV, so beside a steep edge they take in its tail.", "The rest of the states lies in shells that aren't named, such as most elements' outer s, or in no orbital, as between the atoms. Most metals' empty p shells aren't projected on, so their neighbours' counts and shares take in part of that weight.", "The d shell of Sc is wide enough to take in part of the neighbours' states, so its weight in the filled states and at the Fermi level can be too high.", "These states are calculated without spin–orbit coupling, which would split Se 4p and Te 5p."], "values": {"filled_shells": {"Sc 3d": {"electrons_per_atom": 1.9, "centre_eV": -2.77, "lower_mark_eV": -7.3, "upper_mark_eV": -0.2}, "Si 3p": {"electrons_per_atom": 3.4, "centre_eV": -2.45, "lower_mark_eV": -4.6, "upper_mark_eV": -1.9}, "Te 5s": {"electrons_per_atom": 1.7, "centre_eV": -12.45, "lower_mark_eV": -12.9, "upper_mark_eV": -11.5}, "Te 5p": {"electrons_per_atom": 4.7, "centre_eV": -4.04, "lower_mark_eV": -5.7, "upper_mark_eV": -2.5}, "Se 4p": {"electrons_per_atom": 4.8, "centre_eV": -5.03, "lower_mark_eV": -6.0, "upper_mark_eV": -3.7}}, "states_at_the_fermi_level_per_eV_per_atom": 0.52, "mean_states_per_eV_per_atom_in_ranges_from_the_fermi_level": {"−1.5 to 0 eV": 0.23, "−0.3 to 0 eV": 0.51, "0 to 0.3 eV": 0.51, "0 to 1.5 eV": 1.01}, "shares_at_the_fermi_level_percent": {"Sc 3d": 88, "Te 5p": 3, "Se 4p": 1, "Si 3p": 1, "the rest": 6}, "states_at_the_fermi_level_per_eV_per_atom_of_its_element": {"Sc 3d": 0.92, "Si 3p": 0.046, "Te 5s": 0.003, "Te 5p": 0.07, "Se 4p": 0.041}}, "structure": {"cell": {"a": 6.917, "b": 11.975, "c": 7.041, "beta": 109.12}, "sites": [["Sc", "4i", 0.2438, 0, 0.7841], ["Sc", "8j", 0.2299, 0.1586, 0.2141], ["Si", "2a", 0, 0, 0], ["Te", "2d", 0, 0.5, 0.5], ["Te", "4h", 0, 0.1706, 0.5], ["Se", "4g", 0, 0.3341, 0]], "relaxed_in": "r²SCAN", "starting_structure": "a calculated one from the Alexandria database"}, "ground_state": {"method": "r²SCAN", "program": "our DFT code", "energy_above_hull_meV_per_atom": 4, "magnetic_order": "none"}, "notes_on_the_results": {"notes": ["Within 1.5 eV of the Fermi level the density of states, per eV and atom and averaged over about 0.1 eV, is highest (2.41) at the upper end of that range. Within 1.5 eV of the Fermi level it is lowest (0.022) at −1.30 eV."]}, "run_times": {"this_property": ["Our DFT code, r²SCAN single point with density of states (12 atoms, 6×6×6 k-mesh, 1,440-point k-mesh for the density of states): 64 s on 16 vCPUs (AMD EPYC)."]}}